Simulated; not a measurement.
{"material": "amorphous SiO₂/largely crystalline HfO₂ with an oxide layer of 50% C and 50% Sr", "family": "dipole layers between amorphous silica and largely crystalline hafnia", "design": {"dopant": "C", "codopant": "Sr", "share": 50}, "added_cations_1e14_per_cm2": {"C": 3.63, "Sr": 3.63}, "method": "Learned potentials made this structure. NEP89 quenched the two films, and PET-MAD relaxed them, and then, with every mass set to 25 u, melted the middle of the stack at 5000 K, held it at 3200 K for 4.5 ps, cooled it to 1400 K in 9 ps and then to 100 K, and relaxed it. r²SCAN at 500 eV (PAW, Γ point, dipole correction) then relaxed it for up to 12 steps, towards 0.12 eV/Å. Atoms tagged 0 stayed where the potentials put them, and those tagged 2 moved as one body. The undoped stacks' and crystalline oxides' values were calculated beforehand in the DFT code, with the same PAW files. A threshold shift is the vacuum step of a blank, which is the same stack with a layer of HfO₂, less this stack's. In trials with C alone, no chain of bonds joined the silica to the hafnia in 12 of 16 cells. The shift of such a cell is that of two separate faces with the oxide between them, and not of a bonded gate stack. About half of the carbon was free CO₂.", "check_against_measurements": "This method missed its check: for six elements, differences between mean shifts were 0.32 V off, where 0.25 was allowed and predicting no change gives 0.44. That supports a large change's direction, and not its size. The other quantities are unchecked. No measured shift was compared for C. Measured with Sr alone, in other stacks: the most negative of five caps of unknown dose (Kirsch et al., Applied Physics Letters, 2008), whose shifts were 0.25 to 0.6 V in size (Sivasubramani et al., VLSI Symposium 2007).", "limits": "There is no silicon channel, gate metal or fixed charge, and the layer was put at the interface by hand. The potentials have no explicit long-range electrostatics. PET-MAD's energies favour large dipoles more than r²SCAN's do, so it probably exaggerates differences between layers. The slab's free faces can set its gap. The melt's height is fixed by an assumed volume for each oxide, which the added thickness mostly repeats.", "note": "This is one small glass. Its step scatters from glass to glass by 0.6 to 1.2 V, depending on the layer, so only the mean of many is a prediction. A state's shares are as the DFT code divides it among the atoms, and another division would give other shares.", "zero_of_the_shifts": "The blank only adds HfO₂ to HfO₂, which should shift nothing, yet its vacuum step lies 0.26 ± 0.05 V from that of the stack with no layer, for an unknown cause. So the zero of these shifts is unsure by about that much, and those from the blank were mostly more negative than the measured ones.", "threshold_shift_of_all_cells_V": {"mean": -0.908, "standard_error": 0.102, "cells": 125, "mean_from_the_stack_with_no_layer": -0.639}, "r2SCAN": {"vacuum_step_hafnia_less_silica_eV": -0.665, "slab_gap_eV": 3.46, "highest_filled_state_shares": {"Si": 0.0, "O": 0.95, "Hf": 0.01, "Sr": 0.02, "C": 0.02}, "lowest_empty_state_shares": {"Si": 0.0, "O": 0.48, "Hf": 0.52, "Sr": 0.0, "C": 0.0}, "threshold_shift_V": -0.875, "largest_force_left_eV_per_angstrom": 0.103, "dopants": {"C": {"effective_coordination_number": 2.65, "oxygen_bond_angstrom": 1.252, "share_of_its_oxygens_on_Si": 0.0, "share_of_its_oxygens_on_Hf": 0.45}, "Sr": {"effective_coordination_number": 5.83, "oxygen_bond_angstrom": 2.567, "share_of_its_oxygens_on_Si": 0.26, "share_of_its_oxygens_on_Hf": 0.52}}, "Si_O_Si_bridges": 47, "oxygens_on_one_Si": 2, "O_O_bonds": 0}, "structure_from_the_learned_potentials": {"cell_angstrom": [10.5, 10.5, 30.0], "elements": "Si O Si O O O O Si Si Si O Si Si O O O O O Si O O O Si Si O O Si O O Si Si O Si O O O O O Si O O Si O O O O O Si Si O O O O Si Si O O O O O O Si Si O O O O Si O Si O O O Hf Hf O Hf Hf O Hf Hf O O O O O O O O O Hf Hf Hf O O O O O O O Hf Hf Hf Hf O O O O Hf O O O Hf O O Hf O O O O O Hf O O O O O Hf O O O O Hf O Hf Hf Hf Hf O O O O O Hf O Sr O O C Sr C Sr O O O O O O O C Sr C O O", "tags": "11111001000011011001110101010110000100111000010100101100000111001011101122211121121121111122211112121112121211111212221211212212111211111211122111111111111111111111", "positions_angstrom": [[6.266, 6.882, 9.64], [4.651, 6.829, 9.477], [1.726, 4.382, 10.615], [2.741, 6.746, 13.13], [7.101, 0.406, 9.699], [4.228, 0.771, 6.083], [3.615, 0.023, 8.437], [10.169, 6.412, 10.199], [8.544, 1.323, 6.199], [1.654, 8.799, 6.703], [7.317, 7.693, 6.18], [6.32, 3.353, 6.235], [7.922, 5.627, 11.843], [7.272, 2.885, 10.271], [10.498, 6.438, 8.624], [7.644, 4.129, 12.456], [8.924, 5.466, 10.527], [3.289, 8.769, 6.534], [4.272, 9.977, 7.052], [6.347, 8.478, 9.607], [0.769, 1.126, 12.772], [8.518, 6.563, 12.939], [1.027, 1.058, 5.914], [5.954, 2.949, 9.299], [3.034, 5.487, 8.1], [4.808, 2.042, 10.022], [7.544, 6.204, 6.823], [10.01, 7.899, 10.874], [8.376, 9.32, 8.063], [4.81, 1.315, 11.471], [7.437, 2.639, 11.906], [3.107, 3.1, 7.209], [0.102, 6.146, 7.044], [7.594, 2.522, 5.65], [7.888, 10.376, 5.783], [9.766, 9.692, 12.83], [9.104, 5.886, 6.516], [1.35, 9.315, 8.245], [1.811, 1.576, 11.634], [9.578, 10.369, 10.174], [0.915, 5.732, 11.012], [2.081, 4.222, 7.744], [1.308, 1.248, 7.52], [0.946, 4.78, 6.737], [2.177, 1.953, 5.136], [1.46, 3.157, 11.586], [8.712, 1.345, 7.843], [6.502, 9.693, 10.599], [7.343, 9.203, 6.783], [6.665, 4.953, 6.242], [3.356, 1.418, 12.165], [1.139, 9.95, 5.656], [5.177, 10.228, 11.339], [4.048, 5.37, 9.358], [8.544, 0.18, 8.967], [5.803, 9.532, 7.175], [6.145, 2.661, 7.713], [0.892, 7.412, 6.395], [7.179, 6.339, 8.401], [5.99, 1.986, 12.391], [1.358, 3.81, 9.136], [9.776, 0.79, 13.346], [2.012, 0.276, 8.631], [4.918, 3.121, 5.398], [3.278, 4.824, 10.67], [10.025, 1.533, 5.554], [1.756, 0.83, 10.157], [9.255, 9.254, 11.354], [5.349, 4.442, 9.215], [3.613, 2.255, 5.909], [6.596, 6.23, 11.075], [7.659, 9.201, 11.61], [2.064, 9.707, 23.015], [9.07, 8.036, 24.145], [0.331, 5.599, 22.537], [2.718, 10.478, 14.932], [9.062, 2.606, 21.864], [3.878, 9.615, 18.107], [9.08, 4.61, 23.042], [3.734, 5.979, 18.668], [5.848, 7.95, 20.349], [7.321, 6.791, 24.273], [7.503, 2.329, 18.274], [7.634, 8.999, 20.304], [5.568, 1.644, 23.72], [1.968, 2.166, 19.851], [7.291, 6.302, 20.546], [5.658, 2.153, 19.942], [9.317, 6.913, 15.761], [3.808, 1.342, 21.824], [3.811, 0.308, 23.552], [7.312, 0.308, 23.564], [5.568, 8.044, 24.139], [2.329, 9.883, 19.905], [3.818, 3.764, 21.379], [2.442, 4.477, 19.059], [5.286, 7.357, 18.567], [3.823, 9.23, 24.855], [3.998, 1.095, 17.985], [9.071, 1.64, 23.735], [8.814, 1.594, 16.818], [0.546, 3.678, 18.893], [0.594, 0.55, 19.775], [3.831, 5.603, 22.535], [3.776, 6.707, 20.659], [2.07, 1.644, 23.717], [7.227, 5.351, 17.649], [2.059, 7.137, 22.338], [7.121, 4.112, 19.16], [0.438, 4.601, 17.205], [9.111, 1.309, 20.242], [5.102, 4.506, 19.116], [2.133, 2.693, 21.97], [5.581, 4.616, 23.032], [9.566, 0.88, 14.951], [0.31, 0.306, 23.562], [5.561, 7.136, 22.333], [3.82, 6.789, 24.276], [1.228, 8.832, 15.134], [0.316, 9.226, 24.864], [7.171, 1.148, 21.732], [7.192, 0.586, 19.575], [7.31, 9.229, 24.864], [0.039, 1.772, 18.058], [2.08, 4.614, 23.034], [0.321, 6.785, 24.282], [7.359, 3.704, 21.354], [7.336, 5.6, 22.535], [0.308, 3.652, 21.363], [5.382, 9.813, 19.627], [8.272, 10.462, 17.799], [5.569, 9.709, 23.003], [3.872, 2.79, 19.023], [10.488, 9.051, 19.959], [9.171, 5.523, 17.101], [9.076, 7.546, 20.251], [5.513, 2.646, 21.954], [2.067, 8.039, 24.144], [0.373, 6.453, 20.64], [9.186, 4.339, 19.201], [0.538, 1.114, 21.738], [9.073, 7.133, 22.337], [9.064, 9.703, 23.018], [1.846, 7.974, 20.376], [1.994, 9.834, 16.962], [6.096, 7.033, 16.186], [9.274, 7.08, 18.397], [4.94, 7.009, 13.799], [7.327, 3.447, 15.552], [0.075, 7.161, 13.763], [3.78, 4.393, 16.102], [10.151, 8.804, 17.028], [8.635, 1.653, 12.473], [7.038, 2.159, 15.594], [3.973, 5.612, 16.606], [3.846, 3.378, 16.946], [6.574, 4.336, 15.198], [3.575, 4.196, 14.913], [2.47, 7.593, 18.544], [3.838, 6.864, 13.475], [4.554, 1.409, 15.523], [2.009, 9.732, 15.627], [4.892, 9.278, 16.547], [8.586, 3.657, 15.992]]}, "structure_after_r2SCAN": {"cell_angstrom": [10.5, 10.5, 30.0], "elements": "Si O Si O O O O Si Si Si O Si Si O O O O O Si O O O Si Si O O Si O O Si Si O Si O O O O O Si O O Si O O O O O Si Si O O O O Si Si O O O O O O Si Si O O O O Si O Si O O O Hf Hf O Hf Hf O Hf Hf O O O O O O O O O Hf Hf Hf O O O O O O O Hf Hf Hf Hf O O O O Hf O O O Hf O O Hf O O O O O Hf O O O O O Hf O O O O Hf O Hf Hf Hf Hf O O O O O Hf O Sr O O C Sr C Sr O O O O O O O C Sr C O O", "tags": "11111001000011011001110101010110000100111000010100101100000111001011101122211121121121111122211112121112121211111212221211212212111211111211122111111111111111111111", "positions_angstrom": [[6.275, 6.879, 9.647], [4.66, 6.842, 9.477], [1.729, 4.414, 10.613], [2.902, 6.708, 13.073], [7.108, 0.407, 9.697], [4.228, 0.771, 6.083], [3.615, 0.023, 8.437], [10.163, 6.419, 10.188], [8.544, 1.323, 6.199], [1.654, 8.799, 6.703], [7.317, 7.693, 6.18], [6.32, 3.353, 6.235], [7.963, 5.645, 11.831], [7.32, 2.907, 10.228], [10.498, 6.438, 8.624], [7.714, 4.135, 12.416], [8.926, 5.464, 10.488], [3.289, 8.769, 6.534], [4.272, 9.977, 7.052], [6.373, 8.474, 9.619], [0.875, 1.093, 12.694], [8.609, 6.605, 12.878], [1.027, 1.058, 5.914], [5.986, 2.98, 9.288], [3.034, 5.487, 8.1], [4.861, 2.052, 9.989], [7.544, 6.204, 6.823], [10.008, 7.918, 10.832], [8.376, 9.32, 8.063], [4.865, 1.341, 11.439], [7.513, 2.654, 11.858], [3.107, 3.1, 7.209], [0.102, 6.146, 7.044], [7.594, 2.522, 5.65], [7.888, 10.376, 5.783], [9.808, 9.714, 12.774], [9.104, 5.886, 6.516], [1.35, 9.315, 8.245], [1.882, 1.632, 11.586], [9.595, 10.382, 10.152], [0.916, 5.766, 11.011], [2.081, 4.222, 7.744], [1.308, 1.248, 7.52], [0.946, 4.78, 6.737], [2.177, 1.953, 5.136], [1.448, 3.196, 11.588], [8.712, 1.345, 7.843], [6.506, 9.697, 10.6], [7.343, 9.203, 6.783], [6.665, 4.953, 6.242], [3.421, 1.551, 12.094], [1.139, 9.95, 5.656], [5.18, 10.244, 11.322], [4.057, 5.384, 9.352], [8.544, 0.18, 8.967], [5.803, 9.532, 7.175], [6.145, 2.661, 7.713], [0.892, 7.412, 6.395], [7.179, 6.339, 8.401], [6.074, 1.982, 12.354], [1.359, 3.829, 9.138], [9.88, 0.82, 13.233], [2.012, 0.276, 8.631], [4.918, 3.121, 5.398], [3.282, 4.841, 10.657], [10.025, 1.533, 5.554], [1.785, 0.87, 10.13], [9.255, 9.268, 11.323], [5.365, 4.465, 9.207], [3.613, 2.255, 5.909], [6.615, 6.226, 11.079], [7.668, 9.233, 11.62], [2.619, 10.108, 22.63], [9.625, 8.437, 23.761], [0.886, 6.0, 22.152], [3.282, 10.512, 14.406], [9.627, 3.002, 21.482], [4.409, 9.911, 17.708], [9.634, 5.011, 22.658], [4.304, 6.344, 18.25], [6.38, 8.31, 19.942], [7.876, 7.192, 23.888], [7.976, 2.749, 17.984], [8.156, 9.386, 19.96], [6.123, 2.045, 23.335], [2.501, 2.561, 19.466], [7.848, 6.678, 20.147], [6.135, 2.492, 19.598], [9.543, 7.345, 15.449], [4.344, 1.744, 21.453], [4.366, 0.71, 23.168], [7.867, 0.709, 23.179], [6.122, 8.446, 23.754], [2.858, 10.261, 19.502], [4.359, 4.168, 20.997], [2.993, 4.854, 18.601], [5.819, 7.766, 18.134], [4.378, 9.632, 24.471], [4.454, 1.413, 17.63], [9.626, 2.041, 23.351], [9.237, 2.001, 16.578], [1.096, 4.067, 18.458], [1.129, 0.949, 19.412], [4.386, 6.004, 22.151], [4.347, 7.081, 20.26], [2.625, 2.045, 23.333], [7.762, 5.807, 17.34], [2.614, 7.538, 21.954], [7.656, 4.561, 18.836], [0.954, 4.987, 16.772], [9.66, 1.726, 19.876], [5.646, 4.875, 18.746], [2.68, 3.1, 21.593], [6.136, 5.018, 22.648], [9.782, 0.95, 14.828], [0.865, 0.707, 23.178], [6.116, 7.537, 21.948], [4.375, 7.19, 23.891], [1.643, 9.02, 14.716], [0.871, 9.627, 24.479], [7.715, 1.547, 21.36], [7.665, 0.955, 19.267], [7.865, 9.63, 24.479], [0.547, 2.153, 17.67], [2.635, 5.015, 22.649], [0.876, 7.186, 23.898], [7.904, 4.1, 20.976], [7.891, 6.002, 22.15], [0.859, 4.064, 20.98], [5.9, 10.168, 19.257], [8.714, 10.854, 17.53], [6.124, 10.11, 22.619], [4.404, 3.13, 18.626], [11.024, 9.472, 19.659], [9.68, 5.944, 16.802], [9.638, 7.975, 19.886], [6.048, 3.048, 21.582], [2.622, 8.44, 23.759], [0.927, 6.85, 20.259], [9.745, 4.748, 18.794], [1.089, 1.523, 21.364], [9.628, 7.534, 21.953], [9.619, 10.104, 22.633], [2.397, 8.361, 19.986], [2.534, 10.054, 16.476], [6.745, 7.361, 15.688], [9.924, 7.52, 18.037], [5.112, 7.207, 13.558], [7.795, 3.867, 15.272], [0.315, 7.305, 13.489], [4.365, 4.693, 15.711], [10.523, 9.29, 16.558], [8.731, 1.673, 12.374], [7.49, 2.588, 15.284], [4.53, 5.918, 16.207], [4.46, 3.687, 16.555], [7.044, 4.779, 14.972], [4.145, 4.487, 14.522], [3.059, 7.98, 18.167], [4.009, 6.921, 13.346], [5.042, 1.597, 15.191], [2.522, 9.872, 15.154], [5.463, 9.729, 16.149], [9.068, 4.056, 15.684]]}, "run_times": ["melt and quench of 2 cells with the learned potential PET-MAD, 64 runs (164 atoms): 3,120 to 6,365 s each on 4 vCPUs (AMD EPYC, Intel Xeon).", "r²SCAN relaxation, 126 runs (164 atoms): 110 to 1,113 s each on 16 vCPUs (AMD EPYC, Intel Xeon).", "HSE06 single point, 4 runs (164 atoms): 417 to 576 s each on 16 vCPUs (AMD EPYC)."]}